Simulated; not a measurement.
{"formula": "Zn2Si2AsP3", "space_group": "C2", "property": "point defect", "of": {"defect": "As vacancy"}, "method": {"name": "r²SCAN supercell at one k-point, searched from several starting structures in PBEsol, corrected for its size, and set against HSE06's band edges", "program": "VASP 6.6.1, with our DFT code for the band edges and the permittivity, and pydefect 0.10.1 for the correction", "known_error": "Seven anion vacancies' levels were 0.6 eV from measured ones on average; formation energies were 0.5 eV off for Schottky and Frenkel pairs, nearly all in halides, and a like calculation of neutral oxygen vacancies was 0.8 eV off."}, "notes": ["Charges from +3 to −1 were calculated, in a supercell of 48 atoms whose images lie 10.1 Å apart. There, at one k-point, VASP relaxed twelve defect structures with PBEsol, and then, with r²SCAN, the best at each charge that the defect held. A relaxation stops, often at its first step in the second functional, once it is predicted to gain under 4 meV more in the first or 8 meV in the second, and that gain is counted. One that runs out of steps may have up to 50 meV left. The size correction (after Kumagai and Oba) uses a static permittivity of 11.5 to 11.6 by axis.", "The remaining notes are on the crystal's structure and ground state.", "The gap in r²SCAN is typically 20 to 30% too narrow, by our tests."], "values": {"host_band_gap_eV": 1.9, "stable_charges": [1, 0, -1], "transition_levels": [{"charges": "+1/0", "above_valence_band_eV": 0.72, "below_conduction_band_eV": 1.18}, {"charges": "0/-1", "above_valence_band_eV": 1.27, "below_conduction_band_eV": 0.63}], "formation_energy_with_fermi_level_at_valence_band_top_eV": {"+1": 1.81, "0": 2.52, "-1": 3.79}, "formation_energy_with_fermi_level_in_mid_gap_eV": 2.52, "growth_for_these_energies": {"favours_the_defect": "most", "chemical_potentials_from_elements_at_0_K_eV": {"As": -0.56}, "in_equilibrium_with": ["elemental Si", "elemental Zn", "solid ZnSiP₂ from the Materials Project"]}, "opposite_growth": {"chemical_potentials_from_elements_at_0_K_eV": {"As": 0.0}, "in_equilibrium_with": ["elemental As"], "adds_to_formation_energy_eV": 0.56}, "unpaired_electrons": {"+1": 0, "0": 1, "-1": 0}, "capture_of_a_carrier": {"charge_before": 1, "captures": "electron", "zero_phonon_line_eV": 1.18, "relaxation_energy_eV": 0.21, "mean_phonon_energy_meV": 32, "huang_rhys_factor": 6.7, "classical_barrier_to_nonradiative_capture_eV": 1.12, "emission_peak_if_radiative_eV": 0.97, "emission_width_at_300_K_eV": 0.26}}, "structure": {"cell": {"a": 11.867, "b": 5.424, "c": 5.443, "beta": 116.99}, "sites": [["Zn", "4c", 0.1287, 0, 0.8704], ["Si", "4c", 0.1269, 0.5136, 0.3824], ["As", "2a", 0, 0.2698, 0], ["P", "2b", 0, 0.7427, 0.5], ["P", "4c", 0.2499, 0.7595, 0.268]], "relaxed_in": "r²SCAN", "starting_structure": "a calculated one from the Materials Project"}, "ground_state": {"method": "r²SCAN", "program": "our DFT code", "energy_above_hull_meV_per_atom": 4, "magnetic_order": "none"}, "notes_on_the_results": {"notes": ["Aligned by the mean electrostatic potential, HSE06's valence-band top lies 0.30 eV below r²SCAN's, and its conduction-band bottom 0.10 eV above r²SCAN's, whose gap is 1.50 eV with the supercell's settings. Unless it is said below, a deep level stays put while those edges move, so its depth changes by that edge's shift.", "At a charge of +1, its 2 nearest Si (at first 2.35 Å away) move about 0.2 Å inwards, and its 2 nearest Zn (at first 2.44 Å away) move about 0.25 Å outwards. At a charge of 0, with one unpaired electron and 55% of the atoms' spin on two Si, its 2 nearest Si (at first 2.35 Å away) move about 0.25 Å inwards, and its 2 nearest Zn (at first 2.44 Å away) move about 0.2 Å outwards. At a charge of −1, its 2 nearest Si (at first 2.35 Å away) move about 0.25 Å inwards, and its 2 nearest Zn (at first 2.44 Å away) move by up to 0.1 Å outwards and 0.6 Å inwards.", "These energies put the crystal 4 meV per atom above its competing phases, which is within the functional's error, so the chemical potentials are those at which those phases coexist.", "At a charge of +1 the defect can capture an electron from the conduction-band bottom, which frees 1.18 eV. The atoms then move, by 2.2 amu^½ Å in mass-weighted distance, and give 0.21 eV to phonons, so the emission peaks at 0.97 eV. Of that relaxation, 0.03 eV is the correction for the cell's size, mostly for the ions' polarisation beyond it. The motion and its forces are only those within the cell. By the forces that set off that motion, the phonons' mean energy is 32 meV, and so the Huang–Rhys factor is 6.7. That makes the band 0.19 eV wide at half its height in the cold, and 0.26 eV at 300 K. The two states' parabolas cross 1.1 eV up, which is the classical barrier to capture without light. Any error in HSE06's gap passes into these energies. Stiff modes rule the phonons' mean energy, so the Huang–Rhys factor is a lower bound. In our tests in GaN, this method's emission peaks were 0.15 to 0.9 eV too low."]}, "run_times": {"this_property": ["Our DFT code, r²SCAN single point (8 atoms, 60 k-points): 5 s on 4 vCPUs (Intel Xeon).", "Our DFT code, HSE06 single point with band energies (8 atoms, 5×5×5 k-mesh, bands at 3 k-points): 59 s on 16 vCPUs (Intel Xeon).", "Our DFT code, r²SCAN single point with band energies (8 atoms, 128 k-points, bands at 4 k-points): 8 s on 4 vCPUs (Intel Xeon).", "Our DFT code, r²SCAN DFPT Γ-point phonons, permittivity and Born charges with their ground state (8 atoms, 128 k-points, 320-point k-mesh for the field's response in a reduced basis): 3.0 min on 16 vCPUs (Intel Xeon).", "pydefect, finite-size charge corrections, 12 runs: 2 to 3 s each on 4 vCPUs (AMD EPYC), summing to 27 s.", "Its runs, timed or not, include those on the perfect crystal, and any on an element, but not those behind its hull of competing phases."]}}